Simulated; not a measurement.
{"formula": "LaCuPBr", "space_group": "R-3m", "property": "spin–orbit splittings at the band edges", "method": {"name": "r²SCAN with spin–orbit coupling", "program": "dft", "known_error": "In our tests on 11 semiconductors with no atom heavier than tellurium, r²SCAN's split-off energies were typically 5% under the measured ones (in Carrier and Wei, arXiv:cond-mat/0403409), while its gaps are usually too narrow, and its spin splittings have had only one test against measurement (Sakano et al., arXiv:1205.3005)."}, "notes": ["The bands, and so the gap, were made self-consistent with spin–orbit coupling, with no atom moved.", "The crystal has an inversion, which with time reversal keeps every level twofold, so no band's spins are split.", "Coordinates of k are in the reciprocal axes of the conventional cell.", "The remaining notes are on the crystal's structure and ground state.", "r²SCAN+rVV10 puts Cu's and Ag's filled d levels too high, so such a compound's gap is typically 0.6 to 1.1 eV too narrow, and can close."], "structure": {"cell": {"a": 4.107, "c": 39.727}, "sites": [["La", "6c", 0, 0, 0.0784], ["Cu", "6c", 0, 0, 0.3113], ["P", "6c", 0, 0, 0.3708], ["Br", "6c", 0, 0, 0.2057]], "relaxed_in": "r²SCAN+rVV10", "starting_structure": "a calculated one from the Alexandria database"}, "values": {"r²SCAN_gap_without_the_coupling_eV": 0.99, "r²SCAN_gap_with_the_coupling_eV": 0.98, "valence_top_at": "Γ", "conduction_bottom_at": "zone-boundary point k = (0.5, 0, 0.5)", "valence_spin_splitting_meV": 0, "valence_spin_splitting_coefficient_α_eV_Å": 0, "conduction_spin_splitting_meV": 0, "conduction_spin_splitting_coefficient_α_eV_Å": 0}, "ground_state": {"method": "r²SCAN+rVV10", "program": "dft", "energy_above_hull_meV_per_atom": 38, "magnetic_order": "none"}, "notes_on_the_results": {"notes": ["Without the coupling, neither edge is a threefold level that lies clear of the other bands, so no split-off energy is given."]}, "run_times": {"this_property": ["r²SCAN single point, 2 runs (8 atoms): 7 s (64 k-points) and 11 s (256 k-points) on 4 vCPUs (Intel Xeon).", "r²SCAN single point with band energies, 2 runs (8 atoms, 64 k-points): 8 s (bands at 20 k-points) and 15 s (bands at 49 k-points) on 4 vCPUs (Intel Xeon).", "r²SCAN+SOC single point with band energies (8 atoms, 64 k-points, with a search for the band edges over many further k-points): 14 s on 16 vCPUs (Intel Xeon).", "Together these used 6.5 vCPU-minutes."]}}